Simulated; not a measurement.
{"step": "Hf(N(CH3)2)2(NH2)(Cp)* → Hf(HN(CH3)2)(N(CH3)2)Cp(NH)*", "abbreviations": {"Cp": "cyclopentadienyl, C5H5"}, "face": "HfN(100)", "about": "Part of a network of reactions for the thermal atomic layer deposition of HfN on itself. The slab was cut from the crystal at rev-vdW-DF2's lattice (a = 4.529 Å), and is 6.9 Å thick, with its lowest 50% of atoms held and Hf and N outermost. In rev-vdW-DF2 it had the lowest surface energy of 6 endings with the film's own formula, of 6 low-index faces that aren't polar, each in its smallest cell. In rev-vdW-DF2's tests of this slab with Cl, CO and an adatom, a finer k-mesh than the energies' moved an energy of adsorption by up to 0.02 eV (1.1%), a wider cell (where the site was the same) by 0.01 eV (0.6%), and more held layers by 0.07 eV (3.0%), where the percentages are of those energies' mean size. Its low work function can bring the program's warning of density in the vacuum, but 7.5 Å more vacuum moved the energies of NH₃, NH₂ and Br by at most 0.001 eV (0.1% of their binding). Vibrations are taken on a rigid slab, so by the reduced mass the stretch of a bond to one of its N, other than H's, can be a quarter or more too low.", "method": "Plane-wave PAW DFT in our DFT code. rev-vdW-DF2 made the structures and vibrations, from starts that learned potentials proposed, and r²SCAN+rVV10, optB88-vdW and RPBE are single points on those structures. optB88-vdW is close kin to rev-vdW-DF2, so their agreement shows little, and RPBE has no dispersion, so it binds large fragments too weakly. A star marks what is adsorbed. Each fragment is alone in its cell on a clean face, where a film that grows is crowded and rough. Energies are electronic, with no zero-point energy unless they say so. The slab is Hf60N60, with its lowest 60 atoms held, in a cell of 1.54 nm² by 27.5 Å, with a dipole correction. Its k-mesh is 2×2 shifted for structures and 3×3 shifted for energies, which are extrapolated from a Gaussian smearing of 0.2 eV. Each energy had a search for lower electronic states. rev-vdW-DF2's also tested for a magnet, and the other methods have spin only where it found one. Wavenumbers are with the slab held still, so by the reduced mass the stretch of a bond to one of its atoms is too low, by up to about half where that atom is much the lighter. Reactants and products are each at their lowest found, and apart, from runs that aren't among those timed here. Atoms count as bonded within 1.22 times the sum of their covalent radii plus 0.1 Å, and hollows of different stacking aren't told apart.", "search": "The learned potential PET-MAD began 18 scans and 40 guesses with the bonds half made, and refined the lowest, which it also tried at 24 other places. Another learned potential climbed from 32 copies of the lowest tops. DFT tried 3 of the lowest paths, and a lower one may exist. Moves between sites and conformers are taken to be faster than the step. One calculator jumped between all these structures, which is the likely cause of any warning on its trajectory's energy.", "known_errors": ["Against 15 barriers of small molecules on Ru, Rh, Ir and NiAl, derived from measurements (three are those of functionals that match molecular beams, one of them RPBE), the mean absolute error was 0.41 eV (46% of the mean size) in rev-vdW-DF2, 0.50 (55%) in r²SCAN+rVV10, 0.35 (39%) in optB88-vdW and 0.16 (18%) in RPBE. On average rev-vdW-DF2 put the 7 from the gas 0.56 eV (77%) too low, the 5 splittings on the surface 0.29 eV (31%) too low and the 3 recombinations 0.28 eV (22%) too high. In rev-vdW-DF2, 29 differences between them of over 0.2 eV (0.87 on average) were 58% off, and 86% had the right sign. So rev-vdW-DF2 missed our pass mark (0.2 eV and 25%, with differences under 50% off and 85% right in sign). RPBE met it. Trends between faces are barely tested. No measured case had a halogen, a precursor or a large ligand, or was on Mo or a silicide.", "In all 26 whole reactions that were checked against tabulated enthalpies (of metal halides, carbonyls and RuO₄), all four methods put the way from the gaseous precursor to the film too far uphill, by a mean 1.6 to 1.9 eV a molecule (47% to 57% of the mean size). Their spread doesn't show this error, and how it's shared among the steps is unknown.", "A random 162 steps were searched again on PET-MAD alone, about three times as hard and from another seed. In rev-vdW-DF2 its top was over 0.1 eV lower (about 14% of a typical barrier) in 24, and that much higher in 11. Only 10 of the lower ones were converged saddles that lead to the products, and those were at most 0.5 eV lower.", "As a test of the program alone, VASP made r²SCAN+rVV10 single points on the same structures for 1099 steps of smaller fragments without spin. Its barriers differed from our DFT code's by a mean 0.004 eV (0.6% of their mean size), and by at most 0.03."], "outcome": "The top is a saddle that was converged on DFT's forces, with a negative curvature along its mode. DFT relaxations from its two sides gave the structures before and after it. Those could stop at 0.05 eV/Å, so either may be a shelf and no true minimum.", "top_above_the_reactants_eV": {"rev-vdW-DF2": 1.75, "r²SCAN+rVV10": 1.85, "optB88-vdW": 1.87, "RPBE": 1.58, "range": "0.29 eV, 16% of their mean size (0.12 eV without RPBE)"}, "reaction_energy_eV": {"rev-vdW-DF2": 0.45, "r²SCAN+rVV10": 0.24, "optB88-vdW": 0.48, "RPBE": 0.43, "range": "0.24 eV, 60% of their mean size (0.24 eV without RPBE)", "signs": "agree"}, "rates": {"about": "By transition-state theory, at kT/h over the highest in free energy of the top and the two sides, with no tunnelling, diffusion or count of equivalent paths. Where two fragments meet, a constant is per site, and is to be multiplied by both coverages. The adsorbate's atoms vibrate harmonically on a rigid slab, with imaginary modes and those under 50 cm⁻¹ raised to that, which understates the entropy of what is loosely bound.", "°C": [200, 300, 400], "forward": {"rev-vdW-DF2_zero_point_change_to_the_top_eV": -0.24, "rev-vdW-DF2_prefactor_over_the_top_at_300_°C_per_s": "1.6e+13", "log10_rate_constant_per_s": {"rev-vdW-DF2": [-3.0, -0.1, 2.0], "r²SCAN+rVV10": [-4.0, -0.9, 1.3], "optB88-vdW": [-4.2, -1.1, 1.1], "RPBE": [-1.1, 1.5, 3.3], "range": [3.1, 2.6, 2.2], "range_without_RPBE": [1.2, 1.0, 0.9]}}, "backward": {"rev-vdW-DF2_zero_point_change_to_the_top_eV": -0.07, "rev-vdW-DF2_prefactor_over_the_top_at_300_°C_per_s": "3.9e+12", "log10_rate_constant_per_s": {"rev-vdW-DF2": [-0.5, 1.8, 3.4], "r²SCAN+rVV10": [-3.8, -0.9, 1.1], "optB88-vdW": [-1.4, 1.0, 2.8], "RPBE": [1.1, 3.1, 4.5], "range": [4.9, 4.0, 3.4], "range_without_RPBE": [3.3, 2.7, 2.3]}}}, "in_rev-vdW-DF2": {"apart": {"Hf(N(CH3)2)2(NH2)(Cp)*": "Hf to 4 Hf and 1 N; N to 1 Hf (×3)", "Hf(HN(CH3)2)(N(CH3)2)Cp(NH)*": "Hf to 4 Hf and 1 N; N to 1 Hf (×2); C to 2 Hf (×3); C to 1 Hf (×2)"}, "along_the_path": {"before": {"eV_against_the_top_on_the_structures_mesh": -0.7, "parting_N30–H31_Å": 1.02, "forming_N6–H31_Å": 2.54, "bonded": "Hf to 4 Hf and 1 N; N to 1 Hf (×2); C to 1 Hf (×2); H to 1 Hf (×2)"}, "top": {"eV_against_the_top_on_the_structures_mesh": 0.0, "parting_N30–H31_Å": 1.29, "forming_N6–H31_Å": 1.36, "bonded": "Hf to 4 Hf and 1 N; N to 1 Hf (×2); C to 1 Hf (×2); H to 1 Hf"}, "after": {"eV_against_the_top_on_the_structures_mesh": -0.85, "parting_N30–H31_Å": 2.48, "forming_N6–H31_Å": 1.03, "bonded": "Hf to 4 Hf and 1 N; N to 1 Hf (×2); C to 1 Hf (×2)"}}, "at_the_top": {"bonds_to_the_slab_Å": {"Hf1–N(s)": [2.42], "Hf1–Hf(s)": [3.24, 3.31, 3.44, 3.5], "N15–Hf(s)": [2.29], "C22–Hf(s)": [2.61], "H23–Hf(s)": [2.33], "C24–Hf(s)": [2.64], "N30–Hf(s)": [2.14]}, "own_bonds_Å": {"Hf1–N6": 2.38, "C2–N6": 1.46, "N6–C7": 1.46, "Hf1–N15": 2.32, "C11–N15": 1.47, "N15–C16": 1.48, "Hf1–C20": 2.5, "Hf1–C22": 2.36, "C20–C22": 1.46, "Hf1–C24": 2.33, "C22–C24": 1.51, "Hf1–C26": 2.45, "C24–C26": 1.46, "Hf1–C28": 2.59, "C20–C28": 1.4, "C26–C28": 1.41, "Hf1–N30": 2.15, "Hf1–H31": 2.19, "N6–H31": 1.36, "N30–H31": 1.29}, "bader_charge_e": -1.04, "bader_charges_e": {"Hf1": 2.06, "C2": 0.34, "N6": -1.11, "C7": 0.34, "C11": 0.31, "N15": -1.2, "C16": 0.29, "C20": -0.18, "C22": -0.41, "C24": -0.41, "C26": -0.18, "C28": -0.07, "N30": -1.44}, "work_function_eV": {"clean": 2.87, "with_it": 2.86}, "d_band_centre_of_the_bonded_atoms_when_clean_eV": 1.44, "largest_move_of_a_slab_atom_Å": 0.19, "wavenumbers_cm-1": "1289i 57 65 76 98 107 113 124 152 169 178 183 200 204 214 237 245 249 258 260 276 279 311 322 344 371 426 459 470 486 500 555 559 628 668 706 722 731 744 815 838 860 887 912 920 978 1017 1033 1034 1051 1056 1071 1073 1089 1108 1116 1139 1151 1176 1197 1199 1311 1363 1382 1389 1392 1408 1413 1415 1417 1425 1437 1445 1447 1454 1470 1476 1600 2741 2756 2810 2824 2843 2859 2866 2881 2893 2959 2999 3008 3024 3047 3113 3126 3136 3353", "structure_Å": "Hf1 0.00 0.00 2.47; C2 -0.83 1.48 5.43; H3 -0.65 0.83 6.32; H4 -0.89 2.52 5.81; H5 -1.80 1.19 5.03; N6 0.23 1.30 4.45; C7 1.51 1.36 5.15; H8 1.62 2.32 5.70; H9 1.61 0.56 5.90; H10 2.35 1.27 4.45; C11 -3.23 0.31 2.82; H12 -4.18 0.76 2.44; H13 -3.19 -0.74 2.51; H14 -3.28 0.36 3.92; N15 -2.07 1.04 2.29; C16 -2.18 2.45 2.72; H17 -1.26 3.01 2.46; H18 -2.36 2.56 3.80; H19 -3.06 2.94 2.22; C20 -0.80 -1.98 3.79; H21 -1.82 -2.09 4.15; C22 -0.34 -2.33 2.45; H23 -0.72 -3.27 1.98; C24 1.14 -2.03 2.43; H25 1.84 -2.73 1.94; C26 1.45 -1.50 3.75; H27 2.44 -1.19 4.08; C28 0.29 -1.52 4.54; H29 0.22 -1.16 5.57; N30 1.19 1.76 2.19; H31 0.57 1.95 3.30; H32 2.16 1.96 2.49; Hf(s) -1.97 0.97 0.00; Hf(s) 1.17 1.80 0.05; Hf(s) -1.18 -2.16 -0.01; Hf(s) 1.94 -1.38 0.00; N(s) -0.01 -0.16 0.06"}}, "run_times": ["a search for a fragment's poses with the learned potential PET-MAD (152 atoms): 1,503 s on 16 vCPUs (Intel Xeon).", "a search for a step's saddles with the learned potential PET-MAD (152 atoms): 2,527 s on 16 vCPUs (Intel Xeon).", "rev-vdW-DF2 search for a saddle and its ends in our DFT code, with the learned potential PET-MAD choosing the steps, 2 runs (152 atoms): 5,250 to 5,367 s each on 16 vCPUs (Intel Xeon).", "rev-vdW-DF2 relaxation of a slab in our DFT code (120 atoms): 125 s on 16 vCPUs (AMD EPYC).", "a run of our DFT code that needed more memory, 2 runs (120 to 152 atoms): 281 to 345 s each on 16 vCPUs (AMD EPYC).", "rev-vdW-DF2 single point on a slab in our DFT code, with a search for lower electronic states, 2 runs (120 to 152 atoms): 1,102 to 1,719 s each on 32 vCPUs (Intel Xeon).", "r²SCAN+rVV10 single point on a slab in our DFT code, with a search for lower electronic states, 2 runs (120 to 152 atoms): 810 to 994 s each on 16 vCPUs (Intel Xeon).", "optB88-vdW single point on a slab in our DFT code, with a search for lower electronic states, 2 runs (120 to 152 atoms): 301 to 323 s each on 16 vCPUs (AMD EPYC, Intel Xeon).", "RPBE single point on a slab in our DFT code, with a search for lower electronic states, 2 runs (120 to 152 atoms): 201 to 226 s each on 16 vCPUs (AMD EPYC, Intel Xeon).", "rev-vdW-DF2 single point on a slab in our DFT code, with a search for lower electronic states (120 atoms): 122 s on 16 vCPUs (AMD EPYC).", "searches for saddles and their ends with a learned potential, and not DFT (152 atoms): 22 s on one shared H100.", "rev-vdW-DF2 force constants of an adsorbate by finite differences in our DFT code, 6 runs (152 atoms): 1,597 to 3,820 s each on 16 vCPUs (AMD EPYC, Intel Xeon)."]}